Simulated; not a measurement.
{"material": "amorphous Si₄₅N₃₉C₁₆ at 2.666 g/cm³", "nominal_atomic_percent": {"C": 16.0, "N": 39.0, "Si": 45.0}, "how_its_cells_were_made": "Learned potentials (NEPs) cooled 6 melts of about 100 atoms (starting temperature 4000 to 4600 K) at 8.8 to 41 K/ps, at the stated density. Of several coolings of each, the amorphous one of lowest energy was annealed by the learned potential PET-MAD. The amorphous ones were 1 from NEP89 and 5 from the NEP fitted to PBEsol. VASP, in r²SCAN+rVV10 without spin, then relaxed each glass's atoms at 0 K. Springs hindered gas molecules from forming while it was hot. The density is an input. So fast a quench leaves far more dangling bonds than a real film has, and the composition may really crystallise or unmix.", "cells": 6, "density": {"method": "It's an input.", "g_per_cm3": 2.67}, "pressure": {"method": "The static pressure at that density, in r²SCAN+rVV10 by our DFT code.", "known_error": "It was within 1.5 GPa of VASP's in 19 films. It depends on the quench, and isn't a prediction of a deposited film's stress.", "gpa": -9.2}, "thermal_conductivity": {"method": "Calculated by the harmonic theory of Allen and Feldman, in r²SCAN+rVV10 without spin, by our plane-wave PAW DFT code. That relaxed each cell's atoms again at its volume, to 0.003 eV/Å, and found its force constants by perturbation theory, at 500 eV and the k-point (¼, ¼, ¼). They were interpolated to 4×4×4 wavevectors, with the long-ranged forces of the Born charges. Those forces are left out in cell 4, where the filled and empty levels at that k-point, which may be a defect's, lie within 0.5 eV, and the levels there are smeared by 0.05 eV. A mode's diffusivity sums its couplings to the others by the heat flux, and we gave that sum's delta function a Gaussian's standard deviation of 1.7 to 1.9 meV, which is four spacings of the lower half of the modes. The modes have Bose–Einstein statistics, and the structure is frozen at every temperature. Anharmonicity, the long free paths of sound waves, any electrons' heat and a film's interfaces are left out.", "known_error": "It failed its check, and can read far too low. For 17 films of silicon nitride, silicon and carbon at room temperature, it gave a median 0.7 of the measured value, and 0.4 to 1.0 for eight in ten. It told them apart no better than one constant does. Hydrogenated silicon came out at a third of the measured value, and a bulk diamond-like carbon at under a tenth. Three carbon films read 0.8 to 1.5 at room temperature, and 0.4 to 0.9 at 100 K.", "numerical_tests": "In tests on ten networks' cells, more k-points moved the value at 300 K by 1% or less, and the Born charges' forces by up to 3%. Twice the atoms raised silicon's by 11%. VASP's force constants, with our own sum, agreed within about 1% in one cell.", "cautions": ["Some of these results are doubtful; see the notes after them."], "at_300_k_w_per_m_k": 1.28, "its_standard_error_over_the_cells": 0.04, "by_cell_at_300_k_w_per_m_k": {"1": 1.41, "2": 1.27, "3": 1.35, "4": 1.25, "5": 1.23, "6": 1.16}, "thermal_diffusivity_at_300_k_mm2_per_s": 0.657, "by_temperature_w_per_m_k": {"100 K": 0.485, "150 K": 0.777, "200 K": 0.998, "250 K": 1.16, "300 K": 1.28, "400 K": 1.43, "500 K": 1.52, "600 K": 1.57}, "notes_on_the_results": {"cautions": ["In cells 1 and 3, halving or doubling the Gaussian changes the value at 300 K by 11 to 15%.", "In every cell, halving or doubling the Gaussian changes the value at 100 K by 15 to 33%."]}}, "minimum_thermal_conductivity": {"method": "Cahill and Pohl's formula, for comparison, with the speeds of sound from Voigt's averages of VASP's r²SCAN+rVV10 elastic constants. For those a learned potential proposed how the ions follow a strain.", "known_error": "For 17 films, the value at 300 K was a median 0.75 of the measured one, and 0.55 to 1.5 for eight in ten. It told them apart no better than one constant does.", "longitudinal_and_transverse_speeds_km_per_s": [9.66, 5.96], "at_300_k_w_per_m_k": 1.5, "at_high_temperature_w_per_m_k": 2.2}, "thermodynamics": {"method": "Our harmonic sums over the same r²SCAN+rVV10 modes of our DFT code, at constant volume.", "known_error": "They weren't checked against measurements. They leave out anharmonicity, expansion, the glass transition and the configurational entropy.", "heat_capacity_j_per_g_k": {"100 K": 0.166, "150 K": 0.33, "200 K": 0.485, "250 K": 0.619, "300 K": 0.729, "400 K": 0.888, "500 K": 0.99, "600 K": 1.06}, "vibrational_entropy_at_300_k_j_per_k_and_mole_of_atoms": 10.7, "zero_point_energy_mev_per_atom": 103.0}, "vibrations": {"method": "Our sums over the same harmonic r²SCAN+rVV10 modes and Allen–Feldman diffusivities of our DFT code, with the cells pooled. A participation ratio is 1 where all atoms share a mode's energy equally.", "known_error": "They weren't checked against measurements. In four cells of various glasses, VASP's wavenumbers agreed within about 5 cm⁻¹ (root mean square). So small a cell describes the lowest band poorly, and overstates a localised mode's participation ratio.", "columns": ["per cent of the modes", "their mean diffusivity in mm²/s", "per cent of the conductivity at 300 K", "their mean participation ratio at Γ", "per cent of the infrared intensity at Γ, by the Born charges of cells 1, 2, 3, 5 and 6"], "by_wavenumber_per_cm": {"0 to 100": [0.9, 3.192, 7.2, 0.06, 0.2], "100 to 200": [6.3, 1.366, 21.3, 0.46, 0.3], "200 to 300": [12.4, 0.816, 23.4, 0.48, 1.0], "300 to 400": [15.2, 0.668, 21.1, 0.47, 2.5], "400 to 500": [12.2, 0.544, 11.9, 0.47, 5.2], "500 to 600": [10.5, 0.429, 6.8, 0.41, 8.0], "600 to 700": [11.4, 0.266, 3.7, 0.33, 18.3], "700 to 800": [10.0, 0.2, 2.0, 0.25, 25.4], "800 to 900": [9.2, 0.217, 1.5, 0.22, 19.9], "900 to 1000": [6.8, 0.215, 0.9, 0.16, 12.7], "1000 to 1100": [3.5, 0.132, 0.2, 0.09, 4.1], "1100 to 1200": [1.2, 0.055, 0.0, 0.03, 1.5], "1200 to 1300": [0.1, 0.029, 0.0, 0.02, 0.3], "1300 to 1400": [0.1, 0.005, 0.0, 0.02, 0.2], "1400 to 1500": [0.1, 0.001, 0.0, 0.02, 0.2], "1800 to 1900": [0.1, 0.003, 0.0, 0.02, 0.3], "2100 to 2200": [0.1, 0.0, 0.0, 0.02, 0.0]}}, "dielectric_response": {"method": "Perturbation theory in r²SCAN+rVV10 by our DFT code, on a shifted 2×2×2 mesh, with the ions' part from the harmonic modes at Γ. One soft mode can dominate that part in a cell, so these are medians over cells 1, 2, 3, 5 and 6.", "known_error": "These weren't checked against measurements, and defect levels in a quenched cell's gap can inflate them. In 16 cells the electronic constant was a median 7% above that of a method in VASP, and the static one 11%.", "electronic_dielectric_constant": 5.19, "static_dielectric_constant": 10.6, "mean_born_charges_e": {"C": -2.16, "N": -2.64, "Si": 3.06}}, "run_times": ["r²SCAN+rVV10 relaxation, perturbation theory with a field and Allen–Feldman sums in our DFT code, 5 runs (98 to 102 atoms): 534 to 684 s each on 16 vCPUs (AMD EPYC).", "r²SCAN+rVV10 relaxation, perturbation theory and Allen–Feldman sums in our DFT code (102 atoms): 538 s on 16 vCPUs (AMD EPYC)."]}